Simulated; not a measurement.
{"material": "amorphous Hf₀.₈Al₀.₂O₁.₉ on monolayer MoSe₂", "family": "amorphous insulators on monolayer channels", "design": {"channel": "MoSe2", "host": "Hf", "guest": "Al", "share": 0.2, "nitrogen": 0}, "what": "one periodic stack of amorphous Hf₀.₈Al₀.₂O₁.₉ and monolayer MoSe₂, with two interfaces", "formula": "Al8Hf32Mo12H8O80Se24", "method": "A stack is periodic, with one perfect trigonal prismatic sheet of 12 formula units between the two faces of a film of the insulator. The film was melted and quenched alone by the learned potential PET-MAD, with every mass set to 25 u, and four hydrogens on each face, which extra anions balance (two H₂O in an oxide). Restraints kept it within 21 Å, the anions apart, and each hydrogen on an anion near its face. That potential, with D3's dispersion, laid the sheet on the film and set the stack's height. Then r²SCAN+rVV10 relaxed its atoms for up to about eight steps at Γ, and r²SCAN at one other k-point lined up the sheet and the film's middle by the potentials at their atoms. The insulator's edges are medians over 6 cells of the glass alone, which PET-MAD quenched and r²SCAN relaxed. They are from PBE0 with 1/ε∞ of exact exchange, in one snapshot of PET-MAD's zero-point and 300 K vibrations. The sheet is cut from the 2H crystal, as r²SCAN+rVV10 relaxes that. Its edges are the free sheet's in HSE06, each moved as spin–orbit coupling moves r²SCAN's. The code is our DFT code, but for the crystal, the spin–orbit shifts and the glass's ε∞, which are VASP's.", "check_against_measurements": {"summary": "This method failed its check, against 20 barriers for holes by photoemission on MoS₂ and WS₂ of one or more layers. A change of insulator was 1.31 eV off (root mean square), where 0.5 was allowed and predicting no change gives 1.28. The values were 1.0 eV off, and the worst, one each of TiO₂ and ZnO, 2.5 eV. Three changes of channel on silica were 0.95 eV off, against 0.57. Six conduction edges by internal photoemission were from 0.4 eV too low to 1.4 eV too high. These figures are from before hydrogen was tethered to the anions in the melt. The channel's gap, which the barrier for electrons subtracts, is unchecked, as are the density, the permittivity and the bonds.", "properties": {}}, "caveats": ["The barriers rest on the dipoles of the film's faces, which the potential and the assumed amount of hydrogen set, and the standard errors leave that out. The potential feels no long-range field, and nothing keeps a film unpolarised. So a stack's barriers are for the film's middle, between faces whose own can differ by 2 eV. An insulator that is grown on a sheet may meet it quite differently, and its screening of the sheet's gap isn't included.", "A stack has a gap if r²SCAN gives it over 0.3 eV at its one k-point. The others are averaged in, and the mean is unsound if they are the majority.", "By our own rule, a cell is partly crystallised if its cations' strongest Bragg peak is over half a perfect crystal's. Glassy ones have 0.15 to 0.4 of it, and some lie between.", "The hybrid's gaps of these glasses can miss those of real films by about 2 eV either way. Silica's is 9.9 eV against a measured 8.9 (Afanas'ev and Stesmans, 2000).", "The quick quench leaves defects in some films, such as molecules of water, or silicon with under four anions."], "this_stack": {"electron_barrier_ev": 1.214, "hole_barrier_ev": 3.377, "r2scan_gap_at_one_k_point_ev": 2.002}, "mean_of_all_stacks": {"electron_barrier_ev": 1.876, "hole_barrier_ev": 2.715, "percent_with_a_gap": 100.0}, "partly_crystallised": false, "strongest_bragg_peak_of_the_cations": 0.197, "closest_pair_across_without_hydrogen": {"atoms": "Se–O", "angstrom": 2.97}, "hydrogens_on_no_anion": 0, "oxygens_with_two_or_more_hydrogens": 0, "quench_ps": 13.8, "structure_from_learned_potential": {"lattice_angstrom": [[11.46, 0.0, 0.0], [-5.73, 9.924, 0.0], [0.0, 0.0, 23.96]], "sites_fractional": [["Mo", 0.1712, 0.6814, 0.0688], ["Se", 0.8372, 0.3478, 0.9995], ["Se", 0.8363, 0.3475, 0.1372], ["Mo", 0.3374, 0.0143, 0.0681], ["Se", 0.0043, 0.6823, 0.9998], ["Se", 0.0036, 0.6805, 0.1379], ["Mo", 0.1713, 0.1812, 0.0684], ["Se", 0.8402, 0.8502, 0.0007], ["Se", 0.8341, 0.8471, 0.1366], ["Mo", 0.3365, 0.5139, 0.0685], ["Se", 0.0042, 0.1812, 0.9995], ["Se", 0.0048, 0.1816, 0.1379], ["Mo", 0.503, 0.8482, 0.0684], ["Se", 0.1705, 0.5147, 0.9995], ["Se", 0.1708, 0.5146, 0.1378], ["Mo", 0.5034, 0.3471, 0.0676], ["Se", 0.17, 0.0138, 0.9994], ["Se", 0.1724, 0.0159, 0.1376], ["Mo", 0.6697, 0.6816, 0.0674], ["Se", 0.3367, 0.3477, 0.9989], ["Se", 0.338, 0.3477, 0.1373], ["Mo", 0.8372, 0.0157, 0.0689], ["Se", 0.5018, 0.6808, 0.9994], ["Se", 0.5036, 0.6814, 0.1373], ["Mo", 0.6697, 0.1805, 0.0684], ["Se", 0.3365, 0.8471, 0.999], ["Se", 0.337, 0.8483, 0.1376], ["Mo", 0.8368, 0.5145, 0.0683], ["Se", 0.504, 0.1803, 0.9988], ["Se", 0.5033, 0.1813, 0.1372], ["Mo", 0.005, 0.8489, 0.0694], ["Se", 0.6709, 0.515, 0.9986], ["Se", 0.6692, 0.5154, 0.1361], ["Mo", 0.0043, 0.3481, 0.0687], ["Se", 0.6704, 0.0138, 0.9991], ["Se", 0.6692, 0.0145, 0.1379], ["O", 0.0976, 0.352, 0.7922], ["Al", 0.5077, 0.9827, 0.7891], ["O", 0.2096, 0.465, 0.477], ["Hf", 0.192, 0.0592, 0.3789], ["Hf", 0.8508, 0.6671, 0.6257], ["Hf", 0.8281, 0.4777, 0.5056], ["O", 0.0558, 0.7903, 0.622], ["Al", 0.7706, 0.0462, 0.7067], ["Hf", 0.6334, 0.9345, 0.3792], ["O", 0.1598, 0.1995, 0.4287], ["O", 0.8448, 0.503, 0.5908], ["O", 0.6378, 0.5737, 0.6516], ["O", 0.0934, 0.3455, 0.3574], ["O", 0.8077, 0.9656, 0.3433], ["O", 0.9294, 0.1945, 0.458], ["O", 0.2687, 0.8704, 0.6805], ["O", 0.2704, 0.9619, 0.3333], ["Hf", 0.4841, 0.4272, 0.8141], ["O", 0.4151, 0.1989, 0.3783], ["O", 0.3383, 0.7561, 0.5177], ["O", 0.558, 0.11, 0.5115], ["O", 0.99, 0.4737, 0.4754], ["O", 0.6829, 0.4082, 0.2606], ["Hf", 0.42, 0.4258, 0.5407], ["Hf", 0.9036, 0.8651, 0.3172], ["O", 0.6396, 0.0699, 0.7349], ["O", 0.7671, 0.3642, 0.6998], ["O", 0.9169, 0.0769, 0.7485], ["O", 0.2211, 0.3052, 0.5446], ["Hf", 0.7153, 0.5469, 0.3164], ["Hf", 0.9662, 0.1618, 0.3772], ["O", 0.6981, 0.5551, 0.8148], ["O", 0.8713, 0.6911, 0.7099], ["O", 0.9974, 0.9721, 0.6564], ["O", 0.8317, 0.1349, 0.6429], ["Hf", 0.7419, 0.1759, 0.4643], ["Hf", 0.4562, 0.1556, 0.5741], ["O", 0.0536, 0.4123, 0.5915], ["O", 0.0925, 0.7141, 0.5203], ["Hf", 0.0466, 0.3203, 0.5192], ["O", 0.4404, 0.4523, 0.4517], ["Hf", 0.6456, 0.6256, 0.4626], ["Hf", 0.1822, 0.6289, 0.466], ["Hf", 0.1607, 0.1104, 0.5142], ["O", 0.5657, 0.3672, 0.7395], ["O", 0.0047, 0.8823, 0.3902], ["O", 0.9832, 0.902, 0.243], ["O", 0.7866, 0.7762, 0.5877], ["Al", 0.4456, 0.0833, 0.3389], ["O", 0.7644, 0.1429, 0.3818], ["O", 0.241, 0.0523, 0.5823], ["Hf", 0.5682, 0.2008, 0.7063], ["O", 0.488, 0.7925, 0.3258], ["O", 0.2106, 0.0024, 0.4579], ["O", 0.3925, 0.2295, 0.5052], ["O", 0.9543, 0.5187, 0.7823], ["O", 0.8417, 0.6539, 0.4729], ["O", 0.4629, 0.5804, 0.8381], ["O", 0.0618, 0.0808, 0.3298], ["O", 0.628, 0.4565, 0.5091], ["O", 0.4478, 0.5114, 0.7376], ["O", 0.2228, 0.5823, 0.7271], ["O", 0.8284, 0.2826, 0.5394], ["O", 0.645, 0.8955, 0.5805], ["O", 0.622, 0.2031, 0.6252], ["Hf", 0.4421, 0.3905, 0.6753], ["O", 0.4074, 0.8159, 0.7672], ["O", 0.4832, 0.322, 0.878], ["O", 0.2232, 0.3125, 0.6838], ["O", 0.4763, 0.9739, 0.3805], ["O", 0.6461, 0.5003, 0.3944], ["O", 0.2309, 0.0031, 0.8568], ["O", 0.2001, 0.7035, 0.2827], ["O", 0.6152, 0.7391, 0.4057], ["O", 0.6464, 0.9652, 0.4641], ["Hf", 0.2191, 0.7906, 0.5866], ["O", 0.4056, 0.9546, 0.5869], ["O", 0.4113, 0.5009, 0.34], ["Hf", 0.8498, 0.3195, 0.6282], ["Hf", 0.2688, 0.4365, 0.3971], ["Hf", 0.5814, 0.7048, 0.6209], ["O", 0.9895, 0.1302, 0.5528], ["Hf", 0.2987, 0.7885, 0.35], ["Al", 0.5322, 0.6684, 0.3374], ["Hf", 0.7971, 0.5169, 0.7534], ["O", 0.2985, 0.2495, 0.7908], ["O", 0.9205, 0.8305, 0.8119], ["Hf", 0.4918, 0.6907, 0.7694], ["Al", 0.7554, 0.729, 0.8347], ["O", 0.3845, 0.1654, 0.6737], ["Hf", 0.8636, 0.9796, 0.6009], ["O", 0.1389, 0.0227, 0.7443], ["O", 0.6914, 0.7853, 0.7767], ["O", 0.3897, 0.509, 0.6185], ["O", 0.2494, 0.6627, 0.628], ["O", 0.4351, 0.0852, 0.7742], ["Hf", 0.5261, 0.3238, 0.4399], ["Hf", 0.8961, 0.8866, 0.7379], ["O", 0.2867, 0.626, 0.3957], ["Al", 0.0614, 0.4643, 0.7574], ["Hf", 0.0378, 0.816, 0.4636], ["Al", 0.2821, 0.0831, 0.7941], ["Hf", 0.1237, 0.2216, 0.7538], ["Al", 0.3249, 0.7532, 0.6987], ["O", 0.7087, 0.3296, 0.4461], ["O", 0.5455, 0.1351, 0.2819], ["Hf", 0.1945, 0.4703, 0.6515], ["O", 0.571, 0.968, 0.8511], ["O", 0.706, 0.7475, 0.8993], ["O", 0.5481, 0.6369, 0.5336], ["O", 0.7495, 0.8904, 0.6789], ["O", 0.4797, 0.3407, 0.5989], ["Hf", 0.1858, 0.9859, 0.6638], ["Hf", 0.5196, 0.9173, 0.5308], ["O", 0.8979, 0.6802, 0.3179], ["O", 0.9975, 0.925, 0.5169], ["O", 0.68, 0.6965, 0.3005], ["O", 0.1583, 0.7518, 0.4125], ["O", 0.0051, 0.382, 0.6908], ["O", 0.4748, 0.7366, 0.6819], ["H", 0.1117, 0.6914, 0.2764], ["H", 0.9899, 0.8317, 0.2241], ["H", 0.7324, 0.4078, 0.2283], ["H", 0.5937, 0.2288, 0.2709], ["H", 0.61, 0.7049, 0.9037], ["H", 0.4217, 0.2412, 0.8977], ["H", 0.6485, 0.0348, 0.8706], ["H", 0.1357, 0.9418, 0.8611]]}, "structure_after_r2scan": {"lattice_angstrom": [[11.46, 0.0, 0.0], [-5.73, 9.924, 0.0], [0.0, 0.0, 23.96]], "sites_fractional": [["Mo", 0.1776, 0.7221, 0.0728], ["Se", 0.8431, 0.3888, 0.0035], ["Se", 0.8435, 0.3887, 0.1416], ["Mo", 0.3422, 0.0547, 0.0732], ["Se", 0.0099, 0.7231, 0.0038], ["Se", 0.0102, 0.7213, 0.1416], ["Mo", 0.177, 0.2223, 0.0732], ["Se", 0.8453, 0.8915, 0.0037], ["Se", 0.8412, 0.8897, 0.1416], ["Mo", 0.3431, 0.5555, 0.0728], ["Se", 0.0109, 0.2228, 0.0035], ["Se", 0.0103, 0.2227, 0.1424], ["Mo", 0.5096, 0.8893, 0.0729], ["Se", 0.177, 0.5558, 0.0031], ["Se", 0.1774, 0.5556, 0.1424], ["Mo", 0.51, 0.3893, 0.073], ["Se", 0.1763, 0.0557, 0.0036], ["Se", 0.1768, 0.0562, 0.1429], ["Mo", 0.677, 0.7232, 0.072], ["Se", 0.3433, 0.3888, 0.0035], ["Se", 0.3436, 0.3894, 0.1425], ["Mo", 0.8432, 0.0567, 0.0728], ["Se", 0.5092, 0.7225, 0.0033], ["Se", 0.5104, 0.7225, 0.142], ["Mo", 0.6761, 0.2216, 0.073], ["Se", 0.343, 0.8891, 0.0034], ["Se", 0.3433, 0.8886, 0.1427], ["Mo", 0.8423, 0.5553, 0.0727], ["Se", 0.509, 0.2212, 0.0043], ["Se", 0.5092, 0.2219, 0.1424], ["Mo", 0.0101, 0.8903, 0.0734], ["Se", 0.6762, 0.555, 0.0032], ["Se", 0.6766, 0.5575, 0.1419], ["Mo", 0.011, 0.3897, 0.0727], ["Se", 0.6763, 0.0555, 0.0033], ["Se", 0.6761, 0.0555, 0.1424], ["O", 0.0988, 0.3356, 0.7901], ["Al", 0.5051, 0.9624, 0.7835], ["O", 0.2026, 0.4565, 0.4752], ["Hf", 0.1841, 0.0503, 0.3805], ["Hf", 0.8479, 0.6507, 0.6246], ["Hf", 0.8208, 0.4658, 0.5037], ["O", 0.0531, 0.7752, 0.6207], ["Al", 0.7712, 0.0304, 0.7014], ["Hf", 0.6248, 0.9232, 0.3774], ["O", 0.1604, 0.1967, 0.4297], ["O", 0.8406, 0.4886, 0.5887], ["O", 0.6389, 0.5639, 0.6526], ["O", 0.0879, 0.3352, 0.3558], ["O", 0.7997, 0.955, 0.3432], ["O", 0.9221, 0.1837, 0.4555], ["O", 0.2648, 0.8493, 0.6767], ["O", 0.2595, 0.9532, 0.3332], ["Hf", 0.4888, 0.4204, 0.8136], ["O", 0.4056, 0.1892, 0.3783], ["O", 0.3354, 0.7463, 0.5153], ["O", 0.5549, 0.1001, 0.5118], ["O", 0.9827, 0.466, 0.4718], ["O", 0.6929, 0.4036, 0.2608], ["Hf", 0.4213, 0.4179, 0.5427], ["Hf", 0.896, 0.8525, 0.3193], ["O", 0.6382, 0.0526, 0.7302], ["O", 0.7669, 0.3527, 0.6969], ["O", 0.9172, 0.0619, 0.7438], ["O", 0.2207, 0.3045, 0.5457], ["Hf", 0.7111, 0.5364, 0.3168], ["Hf", 0.9565, 0.1531, 0.375], ["O", 0.703, 0.5455, 0.8144], ["O", 0.8729, 0.6765, 0.7086], ["O", 0.9988, 0.9598, 0.6534], ["O", 0.831, 0.1191, 0.6379], ["Hf", 0.7338, 0.1648, 0.4624], ["Hf", 0.4531, 0.1454, 0.5749], ["O", 0.048, 0.404, 0.5888], ["O", 0.0884, 0.7034, 0.5202], ["Hf", 0.0408, 0.3114, 0.5165], ["O", 0.435, 0.4432, 0.4528], ["Hf", 0.6398, 0.6158, 0.4621], ["Hf", 0.1761, 0.6205, 0.4639], ["Hf", 0.1599, 0.1072, 0.5159], ["O", 0.5688, 0.3566, 0.7393], ["O", 0.9956, 0.8762, 0.3941], ["O", 0.9798, 0.8861, 0.2467], ["O", 0.7852, 0.7584, 0.5854], ["Al", 0.4345, 0.0748, 0.3372], ["O", 0.7555, 0.1332, 0.3798], ["O", 0.2381, 0.0495, 0.5829], ["Hf", 0.5703, 0.1888, 0.7046], ["O", 0.4808, 0.78, 0.3254], ["O", 0.2038, 0.9946, 0.4599], ["O", 0.3894, 0.2219, 0.5066], ["O", 0.9513, 0.4993, 0.78], ["O", 0.8367, 0.645, 0.4728], ["O", 0.4716, 0.5751, 0.8395], ["O", 0.0539, 0.0699, 0.3313], ["O", 0.6228, 0.4458, 0.5088], ["O", 0.4544, 0.5092, 0.7392], ["O", 0.2145, 0.5616, 0.7218], ["O", 0.8257, 0.2717, 0.5363], ["O", 0.6438, 0.8825, 0.5774], ["O", 0.6218, 0.1889, 0.6234], ["Hf", 0.4444, 0.3852, 0.6775], ["O", 0.3929, 0.7966, 0.7645], ["O", 0.4825, 0.3102, 0.8752], ["O", 0.225, 0.3007, 0.6823], ["O", 0.4674, 0.9643, 0.3773], ["O", 0.6382, 0.4896, 0.3945], ["O", 0.2235, 0.9869, 0.8524], ["O", 0.1986, 0.701, 0.2803], ["O", 0.6085, 0.7283, 0.4051], ["O", 0.6362, 0.9541, 0.4619], ["Hf", 0.2169, 0.7728, 0.5864], ["O", 0.3978, 0.9428, 0.5849], ["O", 0.405, 0.4894, 0.3403], ["Hf", 0.8468, 0.3032, 0.6256], ["Hf", 0.2617, 0.4248, 0.3967], ["Hf", 0.5845, 0.6977, 0.6219], ["O", 0.9908, 0.1253, 0.55], ["Hf", 0.2911, 0.7801, 0.3487], ["Al", 0.5262, 0.6565, 0.3366], ["Hf", 0.7968, 0.5032, 0.7522], ["O", 0.3053, 0.2407, 0.7856], ["O", 0.9282, 0.8212, 0.8098], ["Hf", 0.4997, 0.6911, 0.7734], ["Al", 0.7638, 0.7198, 0.8339], ["O", 0.387, 0.1461, 0.6726], ["Hf", 0.8695, 0.9632, 0.5953], ["O", 0.1429, 0.0115, 0.7417], ["O", 0.6997, 0.7722, 0.7742], ["O", 0.3935, 0.5011, 0.6205], ["O", 0.2565, 0.647, 0.6242], ["O", 0.4415, 0.0739, 0.775], ["Hf", 0.5175, 0.314, 0.4395], ["Hf", 0.8968, 0.8711, 0.7359], ["O", 0.2753, 0.6147, 0.3931], ["Al", 0.0577, 0.444, 0.7547], ["Hf", 0.0327, 0.8086, 0.4661], ["Al", 0.2875, 0.0745, 0.7923], ["Hf", 0.1251, 0.2065, 0.7512], ["Al", 0.322, 0.7332, 0.6964], ["O", 0.6991, 0.3174, 0.4452], ["O", 0.535, 0.1306, 0.2807], ["Hf", 0.1899, 0.452, 0.6478], ["O", 0.5736, 0.9084, 0.8349], ["O", 0.7196, 0.75, 0.8977], ["O", 0.5462, 0.626, 0.534], ["O", 0.7499, 0.8738, 0.6742], ["O", 0.4797, 0.3306, 0.6012], ["Hf", 0.1851, 0.9707, 0.6621], ["Hf", 0.5155, 0.9068, 0.5304], ["O", 0.8906, 0.6701, 0.3251], ["O", 0.9923, 0.9184, 0.5216], ["O", 0.6757, 0.686, 0.3007], ["O", 0.1537, 0.7478, 0.4127], ["O", 0.0006, 0.3586, 0.6885], ["O", 0.4798, 0.7295, 0.6836], ["H", 0.133, 0.7086, 0.2581], ["H", 0.9949, 0.8226, 0.226], ["H", 0.7507, 0.4027, 0.2317], ["H", 0.586, 0.2234, 0.2686], ["H", 0.6249, 0.6993, 0.9062], ["H", 0.4531, 0.2449, 0.9046], ["H", 0.6411, 0.9531, 0.863], ["H", 0.1285, 0.9211, 0.8517]]}, "definitions": "The barrier for holes is the channel's valence edge less the insulator's, and that for electrons is the insulator's conduction edge less the channel's. By our own rule, the glass's valence edge passes over one filled level for every 20 anions, which in oxides usually puts it 0.2 to 0.7 eV under the highest, and with nitrogen can put it further. Its conduction edge passes over up to as many empty levels that are spread over fewer than ten atoms.", "run_times": ["r²SCAN and HSE06 on the channel in our DFT code, 2 runs (3 to 12 atoms): 10 to 58 s each on 16 vCPUs (AMD EPYC).", "melt, quench and vibrations of the glass with PET-MAD, 6 runs (116 atoms): 1,861 to 2,797 s each on 4 vCPUs (AMD EPYC).", "r²SCAN relaxation of the glass in our DFT code, 6 runs (116 atoms): 190 to 754 s each on 16 vCPUs (AMD EPYC, Intel Xeon).", "levels of the glass in our DFT code, once with HSE06 and twice with dielectric-dependent PBE0, 6 runs (116 atoms): 586 to 992 s each on 16 vCPUs (AMD EPYC, Intel Xeon).", "melt and quench of the film with PET-MAD, 16 runs (128 atoms): 2,129 to 2,770 s each on 4 vCPUs (AMD EPYC).", "relaxation of the sheet on the film with PET-MAD and D3, 16 runs (164 atoms): 419 to 1,686 s each on 4 vCPUs (AMD EPYC).", "r²SCAN+rVV10 relaxation of the stack in our DFT code, 16 runs (164 atoms): 115 to 272 s each on 16 vCPUs (AMD EPYC)."]}